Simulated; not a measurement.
{"formula": "Ba2Sn3Ge2", "space_group": "C2/m", "property": "plasma frequency and Fermi velocity", "method": {"name": "r²SCAN", "program": "The DFT code and BoltzTraP2 26.3.1", "known_error": "In our tests on 28 metals, its plasma frequencies missed the measured ones by 13% in the median and were mostly too high, most of all in the magnets Fe and FeSn, at 1.7 and 2.6 times the measured."}, "notes": ["BoltzTraP2 interpolated the bands from 704 irreducible k-points. The sums over the Fermi surface are at 300 K, without spin–orbit coupling. The plasma frequency is Drude's, unscreened. All electrons are taken to have one mean free path λ, which isn't calculated. Correlations that make electrons heavier are left out."], "structure": {"cell": {"a": 13.223, "b": 4.383, "c": 7.63, "beta": 90.36}, "sites": [["Ba", "4i", 0.3519, 0, 0.2769], ["Sn", "2a", 0, 0, 0], ["Sn", "4i", 0.3654, 0, 0.791], ["Ge", "4i", 0.0714, 0, 0.3965]], "relaxed_in": "r²SCAN", "starting_structure": "a calculated one from the Alexandria database"}, "values": {"plasma_frequency_eV": 2.95, "rms_fermi_velocity_1e5_m_per_s": 5.96, "resistivity_times_mean_free_path_1e-16_ohm_m2": 35.8, "lowest_plasma_frequency_eV": 1.54, "highest_plasma_frequency_eV": 3.68, "resistivity_times_mean_free_path_along_best_axis_1e-16_ohm_m2": 23.5, "resistivity_times_mean_free_path_along_worst_axis_1e-16_ohm_m2": 105}, "ground_state": {"method": "r²SCAN", "program": "dft", "energy_above_hull_meV_per_atom": 82, "magnetic_order": "none"}, "notes_on_the_results": {"notes": ["The plasma frequency is 3.68 eV along b, 3.20 at 13° from the normal to the ab plane and 1.54 at 13° from a, with a root mean square of 2.95. On their own k-mesh, these sums have 0.30 states per eV and atom at the Fermi level.", "The resistivity times λ is 23.5 × 10⁻¹⁶ Ω m² along b, 31.4 at 13° from the normal to the ab plane and 105 at 13° from a, with a harmonic mean of 35.8."]}, "run_times": {"this_property": ["r²SCAN single point with band energies, 5 runs (7 atoms, 225 k-points): from 9 s (bands at 91 k-points) to 17 s (bands at 704 k-points) on 16 vCPUs (AMD EPYC), summing to 64 s.", "BoltzTraP2, band interpolation and Boltzmann transport, 3 runs (7 atoms, 4 bands): from 5 s (91 irreducible k-points) to 9 s (704 irreducible k-points) on 4 vCPUs (Intel Xeon), summing to 22 s.", "Together these used 19 vCPU-minutes."]}}